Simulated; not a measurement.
{"defect": "a dangling bond on Si, backed by two Si and one O", "passivant": "Cl", "place": "0.5 Å into the Si from interface 4, the lower (001) face of Si under SiO₂", "stack": "HfO₂/SiO₂ on Si(001)", "series": ["one dangling bond's passivants (at H114, a dangling bond on Si, backed by two Si and one O) in a stack of HfO₂/SiO₂ on Si(001), by the passivant", "Cl on the dangling bonds in a stack of HfO₂/SiO₂ on Si(001)", "Cl, at the dangling bond that H114 leaves in a stack of HfO₂/SiO₂ on Si(001), and in stacks of the same bonding, by the channel's share of Ge"], "model": "The clean cell has 289 atoms and is 10.9 × 10.9 Å in the plane. It repeats 16 Å of Si, 6 Å of amorphous SiO₂, 10 Å of amorphous HfO₂ and 6 Å of amorphous SiO₂, with no vacuum. The cell is a periodic stack of 16 Å of Si(001), at its own r²SCAN lattice in the plane, and 10 Å of amorphous HfO₂, of about 9.5 g/cm³, with 6 Å of amorphous SiO₂ between them on each side. The channel's two faces have 24 Si–O and 4 Si–H bonds, and 2 Si–Si between their own atoms. The film has just enough oxygen to close every shell. The learned potentials NEP89 and PET-MAD melted the film and cooled it over about 160 ps, with restraints that kept the faces' chosen bonds, the layers and a small dipole, and kept it from crystallising. It was chosen from several such quenches for a clean gap and a weak field in the channel, in r²SCAN. r²SCAN made and undid 24 defects in it, to let it settle, and relaxed its atoms and its period. A real interface has many local structures, and this is only one model.", "method": "Plane-wave PAW DFT in our DFT code, with waves that fade out about a cutoff of 510 eV and end at 561, the one k-point (¼, ¼, ¼) and 0.01 eV of Gaussian smearing. The meta-GGA r²SCAN and the screened hybrid HSE06 each relaxed all the atoms, at a fixed lattice. The learned potential PET-MAD, which knows no charge, relaxed 10 starts of the bare defect and 40 with the passivant, and proposed their forms. Rough neutral single points, and then the relaxed states' orbitals, suggested which charges could be stable with the Fermi level between about -1.6 and 2.7 eV on HSE06's scale below. No charge past ±4 was tried, nor past ±2 in a cell that differs from the clean one only by an O atom or an added H. r²SCAN relaxed the likeliest forms, and any that were built by rule, with the charge +1, 0 or −1 when bare and 0 with the passivant. In each charge that the passivated one held, it also relaxed any new form among the lowest two that another learned potential found from those forms and 32 or more distortions. For the passivated defect that search had two rounds, whose starts and forms are counted together, repeats included. The second had more and other distortions, and handed up to twice as many forms to r²SCAN. HSE06 relaxed the lowest of them, and further starts. Each charge's lowest state was then solved again with a free spin and a search for lower electronic states. A charge counts only if it stays at the defect, and its periodic images are removed by this study's own solution of Komsa and Pasquarello's model for layered dielectrics. The single points are only of the charges that HSE06 holds. So small a cell can't show a shallow level. A layer's band edges are calculated apart, in the same functional on a k-mesh, and lined up by the potential at its inner atoms. They are the bulk material's, and lack a thin layer's confinement, though a monolayer's are those of the lone sheet. A crystal's have r²SCAN's shift from spin–orbit coupling, which nothing else has, and a glass's lie in the tails of its bands. No energy has vibrations or temperature.", "known_errors": "Against 10 measured activation energies of H₂'s reaction with dangling bonds and of the H's loss, with zero-point terms, HSE06 was 0.35 eV off on average (16% of their size). That missed our marks, but beat predicting no change between like cases. The others' mean misses were: HISS 0.36 eV (17%), r²SCAN 0.39 eV (18%). At the Si and Ge of a channel, its barriers counted from H₂ in the gas were on average 0.33 eV too low (21%), and its energies to free an H atom 0.48 eV too high (18%). Some of the measured barriers count from H₂ dissolved in the oxide, which could move that first error by 0.1 eV (6%) either way. Those are all in Si, SiGe, SiC or SiO₂, and no other material's, passivant's or step's energy was checked. r²SCAN's anharmonic X–H stretches were on average 2.6% from 12 measured ones, some of them on free surfaces. That failed our check, as it did no better between like cases than predicting no change. Against 10 measured levels of dangling bonds at Si and SiC under SiO₂, HSE06 was 0.58 eV off on average (28% of the gap). That failed our check, as it did no better between like cases than predicting no change. On Si its +1/0 levels were on average 0.31 eV too low (28%), and its 0/−1 levels 0.13 eV too high (12%). On SiC those of a C adatom over a second-layer C, which may not be the measured centre, were 2.01 eV too high (62%). Against 46 measured levels of main-group defects in bulk crystals, placed in the middle of such stacks' channels, HSE06 gave a value for 43, and was 0.13 eV off on average (7% of the gap). That missed our marks, but beat predicting no change between like cases. Against 24 measured levels of transition metals placed likewise, HSE06 was 0.18 eV off on average (13% of the gap). That passed our check. Against 9 measured levels in insulators, which are less surely assigned, HSE06 gave a value for 7, and was 0.54 eV off on average (8% of the insulator's calculated gap), mostly too low. That missed our marks, but beat predicting no change between like cases. Against 36 measured valence offsets at insulators, HSE06 was 0.73 eV off on average (36% of their size), mostly too low. That missed our marks, but beat predicting no change between like cases. HSE06's isotropic hyperfine couplings were a median of 22% from 9 measured ones. That missed our marks, but beat predicting no change between like cases. This stack's HSE06 barrier for holes from Si into amorphous SiO₂, as a mean over its interfaces, is 0.61 eV (14%) under the median of 4 laboratories' measurements. This stack's HSE06 barrier for holes from amorphous HfO₂ into amorphous SiO₂, as a mean over its interfaces, is 0.54 eV (53%) under the median of 2 laboratories' measurements. This stack's HSE06 barrier for electrons from the valence edge of Si into amorphous SiO₂, as a mean over its interfaces, is 0.63 eV (15%) under the median of 2 laboratories' measurements. A 4×4 k-mesh moved r²SCAN's formation energies of seven defects by up to 0.03 eV (about 1%) in a stack on Si that is 12 Å wide, and a Si vacancy's by 0.18 eV (about 5%) in one of 11 Å. The search for forms had one round unless the method says two, and it can miss a lower one, above all in a glass. After one round, a harder search put some charge over 0.1 eV lower in r²SCAN in 18 of 70 random defects, by 0.55 eV on average (19% of those formation energies) and up to 1.3. After two, a third round did so in 8 of 50 others, by 0.47 eV on average (23% of those formation energies) and up to 1.0. A state with fewer than two unpaired electrons had our DFT code's light search for lower electronic states, and its standard one lowered none of 180 such states. In 139 defects, VASP's r²SCAN levels on the same structures differed by 0.02 eV on average (0.8% of the first layer's HSE06 gap). In 73 cases drawn at random, a wider search from another seed found a passivated form over 0.1 eV lower in r²SCAN for 21, by up to 3.44 eV (74% of its binding energy). In 69 cases, VASP's r²SCAN binding energy on the same structures differed by 0.03 eV on average (0.5%).", "notes": ["The stack was built round an H atom at this site, so a larger passivant may have less room than one that was there as the insulator grew.", "In each charge the search preferred forms in which the passivant stays as a cap on that atom. One with other bonds can be lower.", "With the passivant: No other charge was run, as no form had an orbital at the defect that could take one in that range. This cell can't show a shallow level.", "With the passivant: The defect may have further levels in its own layer's wider gap, since a charge whose orbital lies in the bands of Si can't be kept on it here."], "conventions": "Edges, levels and orbitals count from each functional's own valence edge of Si, where that layer comes nearest to the bare defect. A built-in field makes that edge vary with depth, which moves any energy that changes the charge. A binding energy is what it takes to remove the passivant, and a reaction energy is negative where passivation gives energy off. An energy at an edge or at mid-gap has the Fermi level there in Si, and each defect in its lowest held charge. Atoms keep their numbers in the clean stack, added ones follow those, and z runs across the layers. Each near atom is at its periodic image nearest the defect, so a bond may cross the cell's edge. An IAO charge is an atom's charge in our DFT code's intrinsic atomic orbitals.", "band_edges_eV": {"HSE06": {"Si": {"valence": 0.0, "conduction": 1.13}, "amorphous HfO₂": {"valence": -3.22, "conduction": 2.34}, "amorphous SiO₂": {"valence": -3.77, "conduction": 3.7}}, "HISS": {"Si": {"valence": 0.0, "conduction": 1.41}, "amorphous HfO₂": {"valence": -3.63, "conduction": 2.73}, "amorphous SiO₂": {"valence": -4.29, "conduction": 4.25}}, "TASK": {"Si": {"valence": 0.0, "conduction": 1.0}, "amorphous HfO₂": {"valence": -2.97, "conduction": 2.35}, "amorphous SiO₂": {"valence": -3.56, "conduction": 4.93}}, "r²SCAN": {"Si": {"valence": 0.0, "conduction": 0.76}, "amorphous HfO₂": {"valence": -2.72, "conduction": 1.73}, "amorphous SiO₂": {"valence": -3.18, "conduction": 3.18}}, "G₀W₀ from HSE06, in the bulk crystal, on HSE06's scale, with no like correction to the defect's levels": {"known_error": "G₀W₀'s edges aren't shown to be better than the hybrids'. It has no vertex terms or vibrations, its gap of Si is 1.41 eV, or 26% over the 1.12 measured at room temperature, and a start from r²SCAN made seven crystals' gaps 6 to 15% narrower.", "Si": {"valence": -0.55, "conduction": 0.86}}}, "binding_energy_eV": {"against a free Cl atom": {"with both in charge 0": {"HSE06": 4.35, "HISS": 4.39, "r²SCAN": 4.48}, "at the valence edge": {"HSE06": 4.1, "HISS": 4.04, "r²SCAN": 4.48}, "at mid-gap": {"HSE06": 4.35, "HISS": 4.39, "r²SCAN": 4.48}, "at the conduction edge": {"HSE06": 4.31, "HISS": 4.39, "r²SCAN": 4.48}}}, "reaction_energy_at_mid-gap_eV": {"exchanging atoms with Cl₂ molecules": {"HSE06": -3.04, "HISS": -3.19, "r²SCAN": -3.18}, "from HCl, giving off 1/2 H₂": {"HSE06": -2.06, "HISS": -2.17, "r²SCAN": -2.21}}, "effect on the gap of Si": {"bare, it has a deep level in the gap; with the passivant, it is neutral across the gap": ["HSE06", "HISS"], "bare, it is neutral across the gap; with the passivant, it is neutral across the gap": ["r²SCAN"]}, "lowest_held_charges_as_the_Fermi_level_rises_through_that_gap": {"bare": {"HSE06": ["+1", "0", "−1"], "HISS": ["+1", "0"], "TASK": ["0", "−1"], "r²SCAN": ["0"]}, "passivated": {"HSE06": ["0"], "HISS": ["0"], "r²SCAN": ["0"]}}, "charge_transition_levels_eV": {"bare": {"+1/0": {"HSE06": 0.24, "HISS": 0.35, "TASK": -0.19, "r²SCAN": -0.03}, "0/−1": {"HSE06": 1.09, "HISS": 1.45, "TASK": 0.81, "r²SCAN": 0.84}}, "passivated": "No deep level was found."}, "agreement_of_the_functionals": {"spread_of_the_binding_energy_at_mid-gap": "0.13 eV, or 3% of HSE06's binding energy", "all_give_the_reaction_with_the_elements_one_sign": true, "all_give_one_effect_on_the_gap": false}, "bare_at_mid-gap_in_HSE06": [{"charge": "0", "net_spin_moment_mu_B": 1, "atoms": [{"atom": "Si4", "bonds_angstrom": {"O110": 1.639, "Si10": 2.335, "Si15": 2.344}, "bond_angles_degrees": [103.5, 103.7, 115.3], "iao_charge": 0.53, "iao_charge_in_the_clean_stack": 0.7}], "largest_move_of_a_host_atom_angstrom": {"within 5 Å": 0.03, "beyond": 0.01}, "hirshfeld_spins": {"Si4": 0.59}, "hyperfine_couplings_MHz": [{"atom": "Si4", "isotope": "Si-29", "isotropic": -445.8, "principal_values": [-576.1, -382.0, -379.4]}, {"atom": "Si15", "isotope": "Si-29", "isotropic": -39.5, "principal_values": [-52.4, -34.1, -32.2]}, {"atom": "Si10", "isotope": "Si-29", "isotropic": -35.4, "principal_values": [-52.0, -27.9, -26.2]}, {"atom": "O110", "isotope": "O-17", "isotropic": -28.4, "principal_values": [-45.4, -20.3, -19.6]}], "localised_orbitals": [{"eV": -0.21, "spin": "up", "filling": 1.0, "share_on_the_near_atoms": 0.72, "largest_shares": {"Si4": 0.39, "Si10": 0.07, "Si15": 0.07}}, {"eV": 1.5, "spin": "down", "filling": 0.0, "share_on_the_near_atoms": 0.47, "largest_shares": {"Si4": 0.22, "Si10": 0.05, "Si15": 0.05}}], "included_correction_for_periodic_images_eV": 0.0}], "passivated_in_HSE06": [{"charge": "0", "net_spin_moment_mu_B": 0, "atoms": [{"atom": "Cl290", "bonds_angstrom": {"Si4": 2.06}, "iao_charge": -0.29}, {"atom": "Si4", "bonds_angstrom": {"O110": 1.616, "Cl290": 2.06, "Si10": 2.34, "Si15": 2.342}, "bond_angles_degrees": [103.1, 104.4, 105.4, 110.3, 115.0, 117.1], "iao_charge": 0.86, "iao_charge_in_the_clean_stack": 0.7}], "new_bonds_angstrom": {"Si4–Cl290": 2.06}, "largest_move_of_a_host_atom_angstrom": {"within 5 Å": 0.13, "beyond": 0.04}, "included_correction_for_periodic_images_eV": 0.0, "near_atoms_angstrom": {"Si4": [-0.42, -0.28, 0.9], "Cl290": [0.42, 0.28, -0.9], "O110": [-1.54, -1.38, 0.5], "Si15": [1.15, -1.43, 2.2], "Si10": [-1.66, 1.34, 2.05], "O115": [2.65, 2.52, -0.44], "Si3": [-2.55, -2.6, 0.85], "O155": [-2.15, -1.6, -2.66], "Si7": [2.72, -2.63, 0.94], "O152": [0.68, 3.3, -1.98], "O117": [2.31, -3.24, -0.52], "Si185": [2.29, 2.96, -1.93], "Si23": [2.54, -0.03, 3.49], "Si18": [-0.21, 2.66, 3.42], "O113": [-2.72, -3.34, -0.58], "O199": [2.73, 1.78, -2.94], "Si19": [-2.95, -0.08, 3.44], "Si20": [-0.16, -2.81, 3.58], "O177": [3.7, -1.74, -2.23]}}], "run_times": ["r²SCAN relaxation in our DFT code, 10 runs (288 to 289 atoms): 156 to 419 s each on 16 vCPUs (AMD EPYC, Intel Xeon 6975P-C).", "search of the defect's forms with the learned potential PET-MAD, 3 runs (288 to 289 atoms): 203 to 390 s each on 16 vCPUs (AMD EPYC, Intel Xeon).", "r²SCAN single point with a search for lower states in our DFT code, 5 runs (288 to 289 atoms): 178 to 566 s each on 32 vCPUs (AMD EPYC, Intel Xeon).", "r²SCAN rough single points on the proposed forms in our DFT code, 3 runs (288 to 289 atoms): 101 to 195 s each on 16 vCPUs (AMD EPYC, Intel Xeon).", "HSE06 relaxation in our DFT code (289 atoms): 481 s on 32 vCPUs (AMD EPYC).", "HSE06 single point with a search for lower states in our DFT code, 3 runs (288 to 289 atoms): 65 to 75 s each on one H100.", "HSE06 relaxation in our DFT code, 2 runs (288 atoms): 23 s each on one H200.", "HSE06 relaxation in our DFT code, 2 runs (288 to 289 atoms): 32 to 43 s each on one H100.", "HSE06 single point with a search for lower states in our DFT code, 2 runs (288 atoms): 70 s each on one H200.", "HISS single point with a search for lower states in our DFT code, 4 runs (288 to 289 atoms): 90 to 111 s each on one H200.", "TASK single point with a search for lower states in our DFT code, 4 runs (288 to 289 atoms): 183 to 395 s each on 32 vCPUs (AMD EPYC).", "relaxations with a learned potential, and not DFT, 2 runs (289 atoms): 7 to 12 s each on one shared H100.", "HISS single point with a search for lower states in our DFT code (289 atoms): 101 s on one H100."]}